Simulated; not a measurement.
{"formula": "ScAu2In", "space_group": "Fm-3m", "property": "phonon spectrum", "method": {"name": "harmonic phonons by finite displacements in r²SCAN", "program": "The DFT code for the forces and phonopy 4.13 for the interpolation, with our own scripts for the force constants and sums", "known_error": "In our tests on crystals that r²SCAN makes metals without moments, the entropy at 298 K was typically 2% from the measured one and at worst 13% too low (13 crystals), the highest optical frequency at Γ, without any longitudinal shift, typically 4% and at worst 14% (14), and the zone's boundary wasn't tested."}, "notes": ["The force constants are from frozen waves at 6 distinct wavevectors, on a superlattice that is at least 13 Å across. The softest waves were calculated again with more k-points.", "The electrons are smeared by 0.15 eV, which weakens any anomaly that comes from the Fermi surface.", "The sums over the modes are given whether or not the crystal survives to each temperature, and leave out anharmonicity, thermal expansion and the electrons' part.", "The k-points can move a metal's low modes far: in our tests a denser mesh raised one by half in one metal, and made a large imaginary one real in another.", "An instability that the Fermi surface causes between the calculated wavevectors could be missed, as could a weak one to a uniform strain.", "The Debye temperature is that of a Debye spectrum with the same mean frequency, and can lie far from the usual one, which rests on the sound waves.", "The dispersion's lines are in the reciprocal axes of the conventional cell, and run from Γ up to the wave that doubles the primitive cell. A point with * is interpolated, which is least sure for the lowest branches, and can make a real mode imaginary.", "The values leave out spin–orbit coupling."], "structure": {"cell": {"a": 6.738}, "sites": [["Sc", "4a", 0, 0, 0], ["Au", "8c", 0.25, 0.25, 0.25], ["In", "4b", 0.5, 0.5, 0.5]], "relaxed_in": "r²SCAN", "starting_structure": "a measured one from the Crystallography Open Database"}, "values": {"has_imaginary_modes": false, "highest_frequency_cm-1": 204, "optical_frequencies_at_gamma_cm-1": [68, 68, 68, 116, 116, 116, 179, 179, 179], "frequencies_at_zone_boundary_cm-1": {"X": [14, 14, 48, 62, 62, 80, 106, 119, 119, 199, 204, 204], "L": [46, 46, 51, 52, 52, 61, 126, 126, 127, 190, 190, 197]}, "dispersion_cm-1": {"(ζ, 0, 0)": {"ζ = 0": [0, 0, 0, 68, 68, 68, 116, 116, 116, 179, 179, 179], "ζ = 1/4*": [25, 25, 39, 61, 61, 69, 117, 117, 118, 179, 184, 184], "ζ = 1/2": [44, 44, 44, 44, 64, 67, 116, 119, 119, 185, 194, 194], "ζ = 3/4*": [25, 25, 56, 57, 57, 76, 109, 120, 120, 195, 201, 201], "ζ = 1": [14, 14, 48, 62, 62, 80, 106, 119, 119, 199, 204, 204]}, "(ζ, ζ, 0)": {"ζ = 0": [0, 0, 0, 68, 68, 68, 116, 116, 116, 179, 179, 179], "ζ = 1/4*": [19, 34, 54, 56, 57, 71, 118, 120, 120, 182, 184, 188], "ζ = 1/2": [25, 36, 43, 52, 70, 72, 115, 125, 127, 187, 193, 197], "ζ = 3/4*": [18, 46, 48, 55, 60, 64, 108, 122, 126, 196, 199, 200], "ζ = 1": [14, 14, 48, 62, 62, 80, 106, 119, 119, 199, 204, 204]}, "(ζ, ζ, ζ)": {"ζ = 0": [0, 0, 0, 68, 68, 68, 116, 116, 116, 179, 179, 179], "ζ = 1/8*": [16, 16, 39, 61, 67, 67, 117, 118, 118, 181, 181, 182], "ζ = 1/4*": [30, 30, 47, 63, 63, 65, 121, 121, 121, 186, 186, 188], "ζ = 3/8*": [40, 40, 44, 57, 57, 68, 124, 124, 125, 189, 189, 194], "ζ = 1/2": [46, 46, 51, 52, 52, 61, 126, 126, 127, 190, 190, 197]}}, "density_of_states": {"bin_width_cm-1": 20, "percent_of_modes": [1, 13, 21, 15, 0, 12, 13, 0, 0, 23, 2]}, "mean_frequency_cm-1": 103, "mean_frequency_by_element_cm-1": {"Sc": 183, "Au": 60, "In": 110}, "debye_temperature_of_the_mean_frequency_K": 198, "widest_gap_cm-1": 45, "branch_groups": [{"branches": 6, "range_cm-1": [0, 80], "kinetic_energy_percent": {"Au": 89}}, {"branches": 3, "range_cm-1": [106, 134], "kinetic_energy_percent": {"In": 79, "Au": 16}}, {"branches": 3, "range_cm-1": [179, 204], "kinetic_energy_percent": {"Sc": 90}}], "zero_point_energy_meV_per_atom": 19.2, "vibrational_free_energy_meV_per_atom": {"50 K": 17, "100 K": 8, "200 K": -24, "298 K": -68, "600 K": -246, "1000 K": -543}, "vibrational_entropy_J_per_K_mol_atoms": {"50 K": 10.7, "100 K": 22.6, "200 K": 37.9, "298 K": 47.5, "600 K": 64.7, "1000 K": 77.4}, "isochoric_heat_capacity_J_per_K_mol_atoms": {"50 K": 13.7, "100 K": 20.2, "200 K": 23.5, "298 K": 24.3, "600 K": 24.8, "1000 K": 24.9}, "isochoric_specific_heat_at_298_K_J_per_g_K": 0.175, "mean_on_site_force_constant_N_per_m": {"Sc": 92, "Au": 54, "In": 91}, "rms_displacement_along_one_axis_at_298_K_Å": {"Sc": 0.103, "Au": 0.133, "In": 0.112}, "rms_displacement_along_one_axis_at_0_K_Å": {"Sc": 0.049, "Au": 0.042, "In": 0.041}}, "ground_state": {"method": "r²SCAN", "program": "dft", "energy_above_hull_meV_per_atom": 17, "magnetic_order": "none"}, "notes_on_the_results": {"notes": ["The zone's boundary is listed only where a wave doubles the cell. The softest mode there has 81% of its kinetic energy on Au and 16% on In, and moves the atoms mostly across the wavevector. Au moves furthest."]}, "run_times": {"this_property": ["r²SCAN single point, 2 runs (4 atoms): 9 s (12×12×12 k-mesh) and 14 s (16×16×16 k-mesh) on 4 vCPUs (AMD EPYC).", "r²SCAN single point, 13 runs: from 22 s (4 atoms, 12×12×12 k-mesh) to 92 s (16 atoms, 432 k-points) on 16 vCPUs (AMD EPYC), summing to 12 min.", "phonopy, phonon spectrum and thermal properties from given force constants (4 atoms): 2 s on 4 vCPUs (AMD EPYC).", "phonopy, phonon density of states from given force constants (4 atoms): 2 s on 4 vCPUs (AMD EPYC).", "phonopy, phonon dispersion from given force constants (4 atoms): 3 s on 4 vCPUs (AMD EPYC).", "Together these used 3.1 vCPU-hours."]}}